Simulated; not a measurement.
{"formula": "TlV5S8", "space_group": "Cm", "property": "orbital make-up of the electronic states", "method": {"name": "r²SCAN, with Löwdin's projections of the states", "program": "our DFT code", "known_error": "In our tests on 61 crystals, our DFT code and VASP agreed within 0.05 eV on a centre and 1 point on a share nine times in ten, but another choice of orbitals often changes a share by 10 to 60% of itself, and typically moves a centre by 0.1 eV, or by 0.3 for an early metal's d and 0.7 for a metal's p."}, "notes": ["Our DFT code projects the states on free atoms' orbitals, made orthogonal by Löwdin's method, and our own script averages over energy, so counts and shares are approximate.", "A shell's centre is the mean energy of the middle 80% of its filled states, over all its element's atoms, and its marks are the means around their 10% and 90% points. Its count includes its share of the bonds, so a formally empty shell has one too.", "Energies are from the valence-band top, and states are counted down to −17 eV. A shell may have gaps between its marks, so its centre is a mean and needn't be a level. Weight in a distant band can pull a mark far out, and the centre too.", "The shares of the highest filled and the lowest empty state are means over any states that are degenerate with them. Those within 0.3 eV can differ, since a flatter band nearby can outweigh that state.", "The rest of the states lies in shells that aren't named, such as most elements' outer s, or in no orbital, as between the atoms. Most metals' empty p shells aren't projected on, so their neighbours' counts and shares take in part of that weight.", "These states are calculated without spin–orbit coupling, which would split Tl 6p.", "The remaining notes are on the crystal's structure and ground state.", "r²SCAN can choose the wrong magnetic order, or give one to a crystal that really has none."], "caution": "The crystal's structure or ground state is in some doubt; see the notes after the results.", "values": {"filled_shells": {"Tl 6s": {"electrons_per_atom": 1.9, "centre_eV": -5.06, "lower_mark_eV": -7.0, "upper_mark_eV": -2.4}, "Tl 6p": {"electrons_per_atom": 0.9, "centre_eV": null, "lower_mark_eV": null, "upper_mark_eV": -1.9}, "V 3d": {"electrons_per_atom": 3.7, "centre_eV": -2.25, "lower_mark_eV": -5.9, "upper_mark_eV": -0.4}, "S 3p": {"electrons_per_atom": 4.7, "centre_eV": -3.67, "lower_mark_eV": -5.6, "upper_mark_eV": -1.8}}, "shares_within_0.3_eV_of_the_valence_band_top_percent": {"V 3d": 70, "S 3p": 26, "Tl 6p": 1, "Tl 6s": 1, "the rest": 3}, "shares_within_0.3_eV_of_the_conduction_band_bottom_percent": {"V 3d": 80, "S 3p": 16, "Tl 6p": 1, "the rest": 3}, "shares_of_the_highest_filled_state_percent": {"V 3d": 66, "S 3p": 30, "Tl 6p": 1, "Tl 6s": 1, "the rest": 2}, "shares_of_the_lowest_empty_state_percent": {"V 3d": 77, "S 3p": 18, "Tl 6s": 1, "Tl 6p": 1, "the rest": 4}, "other_spins_edge_below_the_valence_band_top_eV": 0.12, "other_spins_edge_above_the_conduction_band_bottom_eV": 0.14, "top_and_bottom_have_opposite_spins": true}, "structure": {"cell": {"a": 17.69, "b": 3.495, "c": 8.598, "beta": 105.21}, "sites": [["Tl", "2a", 0, 0, 0], ["V", "2a", 0.1534, 0, 0.4715], ["V", "2a", 0.2067, 0, 0.8414], ["V", "2a", 0.4902, 0, 0.4981], ["V", "2a", 0.7841, 0, 0.1401], ["V", "2a", 0.8462, 0, 0.5097], ["S", "2a", 0.0718, 0, 0.6522], ["S", "2a", 0.2595, 0, 0.3322], ["S", "2a", 0.3328, 0, 0.0032], ["S", "2a", 0.4116, 0, 0.6785], ["S", "2a", 0.58, 0, 0.3169], ["S", "2a", 0.6586, 0, 0.9797], ["S", "2a", 0.7372, 0, 0.6525], ["S", "2a", 0.9214, 0, 0.3272]], "relaxed_in": "r²SCAN", "starting_structure": "a calculated one from the Materials Project"}, "ground_state": {"method": "r²SCAN", "program": "our DFT code", "energy_above_hull_meV_per_atom": 0, "magnetic_order": "ferrimagnetic"}, "notes_on_the_results": {"notes": ["Part of Tl 6p lies far down, among the s bands, which pull its lower mark down to −13.6 eV, and can pull its centre too, which comes out at −6.54 eV, so neither is given as a value.", "The remaining notes are on the crystal's structure and ground state.", "The crystal's relaxation began in space group C2/m with 14 atoms in the primitive cell, and didn't keep that symmetry.", "Against the structure on which the magnetic orders were first compared, the lowest one's relaxation shifts atoms by up to 0.13 Å.", "Calculated moments can open a gap as narrow as this crystal's in one that is really a metal, as r²SCAN's do in TaSe₂, though a real gap may also be wider."]}, "run_times": {"this_property": ["Our DFT code, r²SCAN single point with density of states (14 atoms, 324 k-points, 1,792-point k-mesh for the density of states, spin-polarised): 4.3 min on 16 vCPUs (AMD EPYC)."]}}